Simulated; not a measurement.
{"formula": "MgFeV(P2O7)2", "space_group": "P1", "property": "band gap", "method": {"name": "HSE06, without phonons or spin–orbit coupling", "program": "dft", "known_error": "In our tests on 44 magnetic insulators of 3d metals, HSE06 missed the measured gap, mostly an edge of absorption, by 0.7 eV on average, and was usually too wide."}, "notes": ["Whether the gap is direct is judged in the zone of the magnetic cell, which is twice as large as the crystal's primitive cell and folds its bands.", "Excitations within a partly filled d shell can absorb light far below this gap.", "The remaining notes are on the crystal's structure and ground state.", "r²SCAN+U can choose the wrong magnetic order, or give one to a crystal that really has none."], "caution": "The crystal's structure or ground state is in some doubt; see the notes after the results.", "values": {"band_gap_eV": 2.99, "gap_type": "indirect, but nearly direct", "least_direct_gap_eV": 3.0, "sizes_of_the_largest_moments_within_atomic_spheres_μB": {"Fe": 4.08, "V": 1.52}}, "structure": {"cell": {"a": 4.849, "b": 6.981, "c": 8.017, "alpha": 91.5, "beta": 90.49, "gamma": 112.46}, "sites": [["Mg", "1a", -0.1758, -0.0242, 0.0025], ["Fe", "1a", 0.5921, 0.9026, 0.4], ["V", "1a", 0.1623, 0.4607, 0.8789], ["P", "1a", -0.0253, 0.654, 0.2114], ["P", "1a", 0.2035, 0.1151, 0.6076], ["P", "1a", 0.5525, 0.2412, 0.0983], ["P", "1a", 0.7931, 0.7078, 0.7095], ["O", "1a", 0.1275, 0.6504, 0.0474], ["O", "1a", 0.1827, 0.6914, 0.3583], ["O", "1a", 0.2898, 0.3178, 0.7048], ["O", "1a", 0.2508, 0.2448, 0.0472], ["O", "1a", 0.467, 0.0583, 0.5681], ["O", "1a", 0.5314, 0.0464, 0.1869], ["O", "1a", 0.592, 0.6909, 0.861], ["O", "1a", 0.6475, 0.6966, 0.5419], ["O", "1a", 0.7135, 0.4284, 0.2262], ["O", "1a", 0.7459, 0.2461, 0.946], ["O", "1a", 0.8148, 0.8045, 0.2011], ["O", "1a", 0.9826, 0.581, 0.7164], ["O", "1a", 1.0033, 0.0952, 0.458], ["O", "1a", 1.0117, 0.951, 0.7489]], "relaxed_in": "r²SCAN+U (U = 2.5 eV on Fe and 1 eV on V)", "starting_structure": "a calculated one from the Alexandria database"}, "ground_state": {"method": "r²SCAN+U", "program": "dft", "energy_above_hull_meV_per_atom": 37, "band_gap_eV": 1.69, "magnetic_order": "antiferromagnetic"}, "notes_on_the_results": {"notes": ["The remaining notes are on the crystal's structure and ground state.", "The crystal's relaxation moved far from the starting structure."]}, "run_times": {"this_property": ["HSE06 single point with band energies (42 atoms, 18 k-points, bands at 7 k-points, spin-polarised): 1.9 min on 32 vCPUs (AMD EPYC)."]}}